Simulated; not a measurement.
{"formula": "Gd2Co3Ga9", "space_group": "Cmcm", "property": "magnetic ground state among collinear orders", "method": {"name": "r²SCAN", "program": "dft", "known_error": "On compounds whose moments are Gd's in our tests, it told rightly whether a magnet has a net moment or is an antiferromagnet in 74 of 88, and gave a net moment to 14 of the 68 antiferromagnets. Its competing phases and elements may have used any of our builds. Put on one zero, their energies agreed within 0.13 meV per atom in nine of ten, but about one magnetic run in fifty ended in another state."}, "notes": ["The moments are spins alone, and a site's is that within a sphere whose radius is about 0.4 of its atom's shortest bond.", "A label such as Co1 counts that element's sites, in the structure's order.", "r²SCAN puts the magnetic metals Cr, Fe and Co too low in energy beside many of their compounds, so one that has been made can seem unstable, most of all where that element is among its competing phases.", "Plain r²SCAN's moments in the antiferromagnetic metals that we tested were about right where the measured ones are large, but 1 to 2 μB too high where those are about 2 μB or less. Plain r²SCAN also gives moments, small or large, to many metals that have no magnetic order."], "caution": "Some of these results are doubtful; see the notes after them.", "structure": {"cell": {"a": 12.628, "b": 7.325, "c": 9.415}, "sites": [["Gd", "8g", 0.1647, 0.1672, 0.25], ["Co", "4a", 0, 0, 0], ["Co", "8e", 0.3293, 0, 0], ["Ga", "4c", 0, 0.8764, 0.25], ["Ga", "8f", 0, 0.336, 0.057], ["Ga", "8g", 0.1057, 0.5589, 0.25], ["Ga", "16h", 0.1657, 0.1684, 0.5695]], "relaxed_in": "r²SCAN", "starting_structure": "a calculated one from the Materials Project"}, "values": {"magnetic_order": "antiferromagnetic", "kind_of_order_is_decided_in_this_method": false, "net_moment_μB_per_formula_unit": 0.0, "site_moments_μB": {"Gd": [7.09, -7.09], "Co1": [0.24, -0.24]}, "list_of_orders": [{"order": "the ground state's order (spins opposed in none of the Gd–Gd pairs at 4.16 Å, all at 4.25 Å and none at 6.74 Å)", "energy_meV_per_magnetic_atom": -0.9}, {"order": "parallel spins", "energy_meV_per_magnetic_atom": 0}, {"order": "spins opposed in all of the Gd–Gd pairs at 4.16 Å, all at 4.25 Å and all at 6.74 Å", "energy_meV_per_magnetic_atom": 1.3}, {"order": "spins opposed in all of the Gd–Gd pairs at 4.16 Å, all at 4.25 Å and half at 6.74 Å", "energy_meV_per_magnetic_atom": 1.4}]}, "ground_state": {"method": "r²SCAN", "program": "dft", "energy_above_hull_meV_per_atom": 1}, "notes_on_the_results": {"notes": ["By their coarse meshes of k-points, the list's energies can be several meV off.", "The magnetic order is undecided, since the lowest states are too close to rank with confidence. One of them has a net moment of 7.3 μB per formula unit, and the values are for another. Spins are parallel out to 4.16 Å, and opposed in all of the Gd–Gd pairs at 4.25 Å and in half at 5.31 Å. The spins form (100) layers 2.1 to 4.2 Å apart, two up and two down.", "This is the lowest state found from 14 collinear starts. The list's distances and energies, per Gd, are from rougher runs with fewer k-points, on the structure relaxed from parallel spins. With the full k-points, and relaxed only where that promised a gain, this state lies 3.2 meV per Gd below parallel spins. Relaxing this order promised next to no gain, so its structure is the one to which the parallel start relaxed. The list leaves out further states, from +1.4 up."]}}